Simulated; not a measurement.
{"property": "XPS core-level shifts at a defect", "host": "zinc-blende InP", "formula": "InP", "space_group": "F-43m", "defect": "Cd on a site of In next to S on a site of P", "symbol": "Cd_In–S_P(0)", "charge": 0, "series": ["Core-level shifts of Cd in zinc-blende InP", "Core-level shifts of S in zinc-blende InP", "Core-level shifts of the host's atoms around a guest on a site of In next to S on a site of P in zinc-blende InP"], "method": "Every value is calculated by DFT, and not measured, in the plane-wave PAW program VASP 6.6.1. The cell has 216 sites, on a lattice from r²SCAN in our DFT code, with one mean-value k-point, a cutoff of 320 eV and the PAW files Cd, In, P_GW and S_GW. The start is the lowest state of this charge in an earlier search of many sites, shapes and spins, in r²SCAN and HSE06. Its relaxation is in the meta-GGA r²SCAN, as a closed shell. That state's bonds, charges and core levels are used to choose at most three atoms, within 5.5 Å of the defect. On that structure, r²SCAN, the screened hybrid HSE06 and the GGA PBEsol give each one's binding energy as the difference of two total energies (ΔSCF), without and with a whole core hole. Its electron leaves the cell, the valence electrons relax, and the atoms and the other core electrons are held. The hole has no spin, and there is no spin–orbit coupling. Such an energy holds a constant of the PAW file, so only its shift is given, from a reference in the same supercell. Our own code aligns each cell with the perfect one by its far atoms' core levels, and takes out the potential of a charged defect's images, as Kumagai and Oba's point charges (Phys. Rev. B 89, 195205) in the crystal's calculated static permittivity. Bader charges are from critic2, with the smooth valence density summed in the whole density's basins, so they can differ from all-electron ones. The warm-ups start from neutral atoms' density, which in a charged cell draws a harmless warning from VASP's mixer (BRMIX).", "definitions": "A positive shift is to a higher binding energy. It's that between two peaks of one sample, with one Fermi level, in the limit of few defects. A defect that moves the Fermi level also moves all the peaks together, which isn't counted. A charged defect's own potential is counted, with no screening by free carriers or by a nearby defect of the other sign. The initial-state part is from the Kohn–Sham core level in the ground state, and the screening part is the rest, which is negative where the electrons screen the hole better than at the reference. The final state is the one that an SCF with a closed shell reached, and there are no satellites, widths or intensities. Few atoms lie beside a dilute defect, so a shift doesn't show that its peak could be seen. A small v is a vacancy.", "lab_check": "This method missed its lab check, whose mark was a mean miss of 25%. On 36 shifts of a host's atom with one or two known bonds changed, r²SCAN's mean miss was 0.63 eV, or 56% of the measured shifts' mean size (59% in HSE06 and 52% in PBEsol). Of the 34 that were measured at 0.3 eV or more, it gave 33 the right sign and 1 almost no shift, but it gave the smaller shift of Si–H in silicon the wrong sign. All are lines of O, C, Si, Ge or As, so no metal's line was checked, and none was measured at a lone defect in a bulk crystal. They are of the same bond at a surface, at an interface or in a film, where its strain, screening and charge differ. Our shift was too large in 13 of the 14 where our defect was charged (mostly O–H), and too small in 15 of the 22 where it was neutral. On 6 shifts between two forms of a guest, mostly in heavily doped or implanted samples, r²SCAN's mean miss was 2.55 eV (89%), with every sign right. Most of that miss is from two shifts in SiO₂ between forms of opposite charge, which it made about 2.5 times too large.", "known_error": "In our tests in r²SCAN, a cell about twice as large moved 35 shifts at 16 charged defects by a mean 0.02 eV (1.5% of their mean size) and at most 0.08, and 12 shifts at 6 neutral ones by a mean 0.04 eV (6%) and at most 0.15, at a deep defect in silicon. A cutoff of 600 eV with harder PAW files for the light elements moved 20 shifts by a mean 0.01 eV (0.7%). Like atoms' core levels in the perfect cells differ by up to 0.04 eV, and mostly by under 0.01, so a shift of under 0.1 eV means little. Searching 61 defects again, with three times the random moves, found a lower state at 7 of their 183 stable charges (4%).", "notes": ["With one k-point, atoms that should be alike beside a deep defect in silicon can differ in their places and shifts, and the most shifted of them is the one given. This host's narrow gap probably gives it the same error.", "In our tests on a few gas molecules, the frozen core of this PAW file for S made S 2p shifts about 6% larger than all-electron ΔSCF's in PySCF.", "In our tests on a few gas molecules, the frozen core of this PAW file for P made P 2p shifts about 8% larger than all-electron ΔSCF's in PySCF."], "lines": [{"line": "Cd 3d", "atom": "Cd1", "which": "the defect's own Cd", "neighbours_in_r²SCAN": "3 P at 2.52 Å and 1 S at 2.70 Å", "Bader_charge_in_r²SCAN_e": 0.65, "against": "the line of Cd_In(-1) in the same crystal", "shift_eV": {"r²SCAN": 0.53, "HSE06": 0.54, "PBEsol": 0.47}, "agreement_between_methods": "The three methods agree on the sign. They span 0.07 eV, or 14% of their mean size.", "parts_in_r²SCAN_eV": {"initial_state": 0.43, "screening": 0.1}, "alignment_and_images_included_in_r²SCAN_eV": 0.17, "reference_sites_in_r²SCAN": [{"neighbours": "4 P at 2.55 Å", "Bader_charge_e": 0.6}]}, {"line": "S 2p", "atom": "S2", "which": "the defect's own S", "neighbours_in_r²SCAN": "3 In at 2.60 Å and 1 Cd at 2.70 Å", "Bader_charge_in_r²SCAN_e": -0.88, "against": "the line of S_P(+1) in the same crystal", "shift_eV": {"r²SCAN": -0.42, "HSE06": -0.43, "PBEsol": -0.39}, "agreement_between_methods": "The three methods agree on the sign. They span 0.04 eV, or 10% of their mean size.", "parts_in_r²SCAN_eV": {"initial_state": -0.46, "screening": 0.04}, "alignment_and_images_included_in_r²SCAN_eV": -0.19, "reference_sites_in_r²SCAN": [{"neighbours": "4 In at 2.65 Å", "Bader_charge_e": -0.88}]}, {"line": "P 2p", "atom": "P4", "which": "the P whose bonds the defect changes most, or one of several such, which is on or near a site of its own, 2.5 Å from the nearest part of the defect", "neighbours_in_r²SCAN": "1 Cd at 2.52 Å and 3 In at 2.53 to 2.54 Å", "Bader_charge_in_r²SCAN_e": -0.81, "against": "the line of P in the perfect crystal", "shift_eV": {"r²SCAN": -0.24, "HSE06": -0.26, "PBEsol": -0.21}, "agreement_between_methods": "The three methods agree on the sign. They span 0.05 eV, or 21% of their mean size.", "parts_in_r²SCAN_eV": {"initial_state": -0.26, "screening": 0.02}, "alignment_and_images_included_in_r²SCAN_eV": -0.02, "reference_sites_in_r²SCAN": [{"neighbours": "4 In at 2.56 Å", "Bader_charge_e": -0.82}]}], "structure_in_r²SCAN": {"shape": "One Cd lies on a 4-fold site of In, with 3 P at 2.52 Å and 1 S at 2.70 Å. One S lies on a 4-fold site of P, with 3 In at 2.60 Å and 1 Cd at 2.70 Å. Those two atoms are 2.70 Å apart.", "largest_force_eV_per_Å": 0.02, "triplet_above_the_closed_shell_at_this_structure_and_k_point_eV": 1.69, "nearest_and_most_shifted_atoms": {"columns": "atom, x, y and z (Å from the defect's middle), Bader charge (e), and initial-state shift (eV; Cd 3d, In 3d, P 2p and S 2p) from its own site in the perfect crystal, or for one of the defect's own atoms from its reference. The initial-state shifts of In are rough here, with the d shell frozen, which has moved them by up to 0.6 eV, or more than their size", "rows": ["Cd1 0.780 0.780 -0.780 +0.65 +0.43", "S2 -0.779 -0.779 0.780 -0.88 -0.46", "P3 -0.759 2.194 -2.194 -0.81 -0.26", "P4 2.194 -0.759 -2.194 -0.81 -0.26", "P5 2.193 2.195 0.759 -0.81 -0.26", "In6 0.755 -2.262 2.263 +0.89 +0.38", "In7 -2.263 -2.263 -0.756 +0.89 +0.38", "In8 -2.263 0.756 2.263 +0.89 +0.38", "In9 0.704 3.666 -3.665 +0.82 -0.10", "In10 3.666 0.703 -3.665 +0.82 -0.10", "In11 3.666 3.666 -0.702 +0.82 -0.10", "P12 -3.705 -3.705 0.763 -0.82 +0.09", "P13 -3.705 -0.762 3.706 -0.82 +0.09", "P14 -0.762 -3.706 3.706 -0.82 +0.09", "P15 -0.730 -3.688 -2.203 -0.82 +0.07", "P16 2.204 -3.688 0.731 -0.82 +0.07"]}, "references": {"Cd_In(-1)": "One Cd lies on a 4-fold site of In, with 4 P at 2.55 Å.", "S_P(+1)": "One S lies on a 4-fold site of P, with 4 In at 2.65 Å."}, "primitive_cell_Å": ["2.9534 -2.9534 0.0000", "-2.9534 0.0000 -2.9533", "2.9534 2.9534 0.0000"], "supercell_matrix": [[-3, -6, -3], [-3, 0, 3], [-3, 0, -3]], "nearest_image_Å": 17.7}, "run_times": ["r²SCAN relaxation in VASP, with core levels and a triplet's single point, 3 runs (216 atoms): 994 to 1,557 s each on 16 vCPUs (AMD EPYC, Intel Xeon).", "r²SCAN relaxation of the perfect cell in VASP, with core levels (216 atoms): 286 s on 16 vCPUs (Intel Xeon).", "r²SCAN single point in VASP, and its Bader charges in critic2, 4 runs (216 atoms): 283 to 489 s each on 16 vCPUs (AMD EPYC, Intel Xeon).", "r²SCAN single points without a core hole and with each, in VASP, from a semilocal warm-up, 4 runs (216 atoms): 763 to 1,466 s each on 16 vCPUs (AMD EPYC).", "HSE06 single point without a core hole, in VASP, from a semilocal warm-up, 4 runs (216 atoms): 1,783 to 2,517 s each on 16 vCPUs (AMD EPYC, Intel Xeon).", "HSE06 single point with a core hole, in VASP, from a semilocal warm-up, 6 runs (216 atoms): 1,462 to 2,738 s each on 16 vCPUs (AMD EPYC, Intel Xeon).", "PBEsol single points without a core hole and with each, in VASP, from a semilocal warm-up, 4 runs (216 atoms): 291 to 1,032 s each on 16 vCPUs (AMD EPYC, Intel Xeon).", "PBEsol single point without a core hole, in VASP, from a semilocal warm-up (216 atoms): 126 s on 16 vCPUs (Intel Xeon)."]}